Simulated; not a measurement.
{"formula": "Ca2Pt4AgGe3", "space_group": "P-4m2", "property": "relaxed structure and formation energy", "method": {"name": "r²SCAN", "program": "our DFT code", "known_error": "On alloys and other crystals with few anions or none in our tests, it missed measured formation enthalpies by 0.05 eV per atom and volumes by 1.5% on average. Its competing phases and elements may have used any of our builds. Put on one zero, their energies agreed within 0.13 meV per atom in nine of ten, but about one magnetic run in fifty ended in another state."}, "notes": ["A learned potential took the relaxation's first steps, and DFT finished it. No distortion of lower symmetry was looked for, except any that an order of spins or orbitals brings, so the crystal may be unstable against one.", "The values with spin–orbit coupling rest on a further run, with no atom moved. All the others leave it out. In our tests on six compounds, our DFT code and VASP differed by 0.01 eV per atom on average in the coupling's effect on the formation energy.", "The hull is built from a list of measured and predicted phases of these elements, in the same method. Most of those were relaxed by a learned potential and then loosely by DFT, which in a few left the potential's cell as it was.", "In our tests the cohesive energies of 22 transition metals missed by 0.4 eV per atom on average, and a compound carries its elements' errors in proportion.", "The states at the Fermi level are averaged over about 0.1 eV.", "A label such as Pt1 counts that element's sites, in the structure's order.", "The formation energy is relative to fcc Ca, fcc Pt, fcc Ag and diamond Ge.", "Our list of phases has no other structure of this formula, so none was compared."], "caution": "Some of these results are doubtful; see the notes after them.", "structure": {"cell": {"a": 4.2, "c": 10.789}, "sites": [["Ca", "2g", 0, 0.5, 0.2519], ["Pt", "1a", 0, 0, 0], ["Pt", "1b", 0.5, 0.5, 0], ["Pt", "2g", 0, 0.5, 0.6501], ["Ag", "1c", 0.5, 0.5, 0.5], ["Ge", "1d", 0, 0, 0.5], ["Ge", "2g", 0, 0.5, 0.8714]], "relaxed_in": "r²SCAN", "before_relaxation": {"source": "a calculated one from the Alexandria database", "space_group": "P-4m2", "cell": {"a": 4.198, "c": 11.061}, "sites": [["Ca", "2g", 0, 0.5, 0.2524], ["Pt", "1a", 0, 0, 0], ["Pt", "1b", 0.5, 0.5, 0], ["Pt", "2g", 0, 0.5, 0.6527], ["Ag", "1c", 0.5, 0.5, 0.5], ["Ge", "1d", 0, 0, 0.5], ["Ge", "2g", 0, 0.5, 0.8705]]}}, "values": {"formation_energy_eV_per_atom": -0.737, "energy_above_hull_meV_per_atom": 52, "cohesive_energy_eV_per_atom": 4.88, "band_gap_eV": 0.0, "states_at_fermi_level_per_eV_per_atom": 0.49, "unenhanced_sommerfeld_coefficient_mJ_per_K2_per_mol_of_atoms": 1.17, "density_g_per_cm3": 10.35, "volume_Å3_per_atom": 19.03, "magnetic_order": "none", "formation_energy_with_spin_orbit_eV_per_atom": -0.711, "band_gap_with_spin_orbit_eV": 0.0, "states_at_fermi_level_with_spin_orbit_per_eV_per_atom": 0.51, "dimensions_of_bonding": 3, "is_polar": false, "nearest_neighbours_Å": {"Pt–Ge": 2.39, "Pt–Ag": 2.65, "Ca–Pt": 3.15}, "neighbours": {"Ca": "8 Pt (4 at 3.15 and 4 at 3.43 Å), 6 Ge (4 at 3.25 and 2 at 3.40 Å) and 2 Ag at 3.40 Å", "Pt1 and Pt2": "4 Ge at 2.52 Å, 4 Pt at 2.97 Å and 4 Ca at 3.43 Å", "Pt3": "3 Ge (1 at 2.39 and 2 at 2.65 Å), 2 Ag at 2.65 Å and 4 Ca at 3.15 Å", "Ag": "4 Pt at 2.65 Å, 4 Ge at 2.97 Å and 4 Ca at 3.40 Å [distorted cuboctahedron]", "Ge1": "4 Pt at 2.65 Å, 4 Ag at 2.97 Å and 4 Ca at 3.40 Å [distorted cuboctahedron]", "Ge2": "5 Pt (1 at 2.39 and 4 at 2.52 Å) and 4 Ca at 3.25 Å"}, "lowest_mixture_of_other_formulas": [{"formula": "CaPt2Ge2", "space_group": "P2_1/c", "share_of_atoms": 0.75, "formation_energy_eV_per_atom": -0.848, "structure_is_from": "OQMD"}, {"formula": "CaPt2", "space_group": "Fd-3m", "share_of_atoms": 0.15, "formation_energy_eV_per_atom": -1.024, "structure_is_from": "the Materials Project"}, {"formula": "Ag", "share_of_atoms": 0.1}], "energy_above_that_mixture_meV_per_atom": 52}, "notes_on_the_results": {"notes": ["In a separate calculation of its elastic constants at 0 K, a strain lowered the structure's energy, so it came out mechanically unstable. These values are for it undistorted.", "No lower state came from starting with parallel or opposed spins."]}, "run_times": {"relaxation_and_ground_state": ["The learned potential PET-MAD, first guess at the structure, which DFT may not use (10 atoms): 17 s on 4 vCPUs (Intel Xeon).", "Our DFT code, r²SCAN single point, 9 runs (10 atoms): from 11 s (216 k-points, light settings) to 24 s (432 k-points) on 4 vCPUs (AMD EPYC), summing to 2.7 min.", "Our DFT code, r²SCAN single point, 3 runs (20 atoms, spin-polarised, light settings): from 26 s (98 k-points) to 35 s (108 k-points) on 16 vCPUs (AMD EPYC), summing to 93 s.", "Our DFT code, r²SCAN relaxation (10 atoms, 196 k-points, 5 steps): 24 s on 4 vCPUs (AMD EPYC).", "Our DFT code, r²SCAN relaxation (10 atoms, 432 k-points, 6 steps): 22 s on 16 vCPUs (AMD EPYC).", "Our DFT code, r²SCAN single point with band energies (10 atoms, 256 k-points, bands at 115 k-points): 19 s on 16 vCPUs (AMD EPYC).", "Our DFT code, r²SCAN single point with density of states (10 atoms, 147 k-points, 1,176-point k-mesh for the density of states): 32 s on 4 vCPUs (AMD EPYC).", "Our DFT code, r²SCAN+SOC single point with density of states (10 atoms, 147 k-points, 1,176-point k-mesh for the density of states): 42 s on 16 vCPUs (AMD EPYC).", "Together these used 63 vCPU-minutes."]}}